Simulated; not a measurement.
{"formula": "VFeIr2", "space_group": "P4/mmm", "property": "plasma frequency and Fermi velocity", "method": {"name": "r²SCAN", "program": "The DFT code and BoltzTraP2 26.3.1", "known_error": "In our tests on 28 metals, its plasma frequencies missed the measured ones by 13% in the median and were mostly too high, most of all in the magnets Fe and FeSn, at 1.7 and 2.6 times the measured."}, "notes": ["BoltzTraP2 interpolated the bands from 343 irreducible k-points. The sums over the Fermi surface are at 300 K, without spin–orbit coupling. The plasma frequency is Drude's, unscreened. All electrons are taken to have one mean free path λ, which isn't calculated. Correlations that make electrons heavier are left out.", "These are the figures of the magnetic order that is given, and can change much with that order.", "The remaining notes are on the crystal's structure and ground state.", "r²SCAN puts the magnetic metals Cr, Fe and Co too low in energy beside many of their compounds, so one that has been made can seem unstable, most of all where that element is among its competing phases.", "r²SCAN can give a metal moments that are too large, or that the real one lacks, and can choose the wrong order."], "caution": "The crystal's structure or ground state is in some doubt; see the notes after the results.", "values": {"plasma_frequency_eV": 5.31, "rms_fermi_velocity_1e5_m_per_s": 3.94, "resistivity_times_mean_free_path_1e-16_ohm_m2": 7.85, "lowest_plasma_frequency_eV": 4.72, "highest_plasma_frequency_eV": 5.58, "resistivity_times_mean_free_path_along_best_axis_1e-16_ohm_m2": 7.06, "resistivity_times_mean_free_path_along_worst_axis_1e-16_ohm_m2": 10.1, "spin_polarisation_of_current_percent": -25}, "structure": {"cell": {"a": 3.836, "c": 3.637}, "sites": [["V", "1a", 0, 0, 0], ["Fe", "1c", 0.5, 0.5, 0], ["Ir", "2e", 0, 0.5, 0.5]], "relaxed_in": "r²SCAN", "starting_structure": "a calculated one from the Alexandria database"}, "ground_state": {"method": "r²SCAN", "program": "dft", "energy_above_hull_meV_per_atom": 42, "magnetic_order": "ferrimagnetic", "kind_of_order_is_decided_in_this_method": false}, "notes_on_the_results": {"notes": ["The plasma frequency is 5.58 eV in the ab plane and 4.72 along c, with a root mean square of 5.31.", "The resistivity times λ is 7.06 × 10⁻¹⁶ Ω m² in the ab plane and 10.1 along c, with a harmonic mean of 7.85.", "The mean plasma frequency is 3.26 eV for the majority spin and 4.19 eV for the minority spin, which add in squares. In these sums the two spins have 0.48 and 0.45 states per eV and atom, with root-mean-square velocities of 3.37 and 4.47 × 10⁵ m/s. With one relaxation time, the current's spin polarisation is 25%, in favour of the minority spin.", "The remaining notes are on the crystal's structure and ground state.", "The magnetic order is undecided, since the lowest states are too close to rank with confidence."]}, "run_times": {"this_property": ["r²SCAN single point with band energies, 3 runs (4 atoms, 3,920 k-points, spin-polarised): from 11 s (bands at 135 k-points) to 13 s (bands at 320 k-points) on 16 vCPUs (AMD EPYC), summing to 37 s.", "BoltzTraP2, band interpolation and Boltzmann transport, 2 runs (4 atoms, 15 bands): 18 s (135 irreducible k-points) and 18 s (343 irreducible k-points) on 4 vCPUs (Intel Xeon).", "Together these used 12 vCPU-minutes."]}}